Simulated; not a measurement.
{"formula": "LaSc5Rh4", "space_group": "P4/mmm", "property": "relaxed structure and formation energy", "method": {"name": "r²SCAN", "program": "dft", "known_error": "On alloys and other crystals with few anions or none in our tests, it missed measured formation enthalpies by 0.05 eV per atom and volumes by 1.5% on average. Its competing phases and elements may have used one too. Put on one zero, their energies agreed within 0.13 meV per atom in nine of ten, but about one magnetic run in fifty ended in another state."}, "notes": ["A learned potential took the relaxation's first steps, and DFT finished it. No distortion of lower symmetry was looked for, except any that an order of spins or orbitals brings, so the crystal may be unstable against one.", "The hull is built from a list of measured and predicted phases of these elements, in the same method. Most of those were relaxed by a learned potential and then loosely by DFT, which in a few left the potential's cell as it was.", "In our tests the cohesive energies of 22 transition metals missed by 0.4 eV per atom on average, and a compound carries its elements' errors in proportion.", "The states at the Fermi level are averaged over about 0.1 eV.", "A label such as Sc1 counts that element's sites, in the structure's order.", "The formation energy is relative to double hcp La, hcp Sc (ferromagnetic in r²SCAN, unlike the real metal; the moments lower that metal by about 40 meV per Sc atom) and fcc Rh.", "Our list of phases has no other structure of this formula, so none was compared."], "values": {"formation_energy_eV_per_atom": -0.835, "energy_above_hull_meV_per_atom": 31, "cohesive_energy_eV_per_atom": 5.42, "band_gap_eV": 0.0, "states_at_fermi_level_per_eV_per_atom": 0.53, "unenhanced_sommerfeld_coefficient_mJ_per_K2_per_mol_of_atoms": 1.24, "density_g_per_cm3": 6.7, "volume_Å3_per_atom": 19.23, "magnetic_order": "none", "dimensions_of_bonding": 3, "is_polar": false, "nearest_neighbours_Å": {"Sc–Rh": 2.75, "La–La": 3.23}, "neighbours": {"La": "4 La at 3.23 Å and 8 Sc at 3.65 Å [distorted cuboctahedron]", "Sc1": "8 Rh at 2.79 Å and 6 Sc (2 at 3.21 and 4 at 3.23 Å)", "Sc2": "4 Rh at 2.75 Å, 5 Sc (1 at 3.18 and 4 at 3.23 Å) and 4 La at 3.65 Å", "Sc3": "8 Rh (4 at 2.79 and 4 at 2.82 Å) and 6 Sc (1 at 3.18, 1 at 3.21 and 4 at 3.23 Å)", "Rh1": "8 Sc (4 at 2.75 and 4 at 2.82 Å) and 5 Rh (4 at 3.23 and 1 at 3.25 Å)", "Rh2": "8 Sc at 2.79 Å and 6 Rh (1 at 3.22, 4 at 3.23 and 1 at 3.25 Å)"}, "lowest_mixture_of_other_formulas": [{"formula": "ScRh", "space_group": "Pm-3m", "share_of_atoms": 0.686, "formation_energy_eV_per_atom": -1.075, "structure_is_from": "the Materials Project"}, {"formula": "Sc11Rh4", "space_group": "Fm-3m", "share_of_atoms": 0.214, "formation_energy_eV_per_atom": -0.601, "structure_is_by_analogy": true}, {"formula": "La", "share_of_atoms": 0.1}], "energy_above_that_mixture_meV_per_atom": 31}, "structure": {"cell": {"a": 3.226, "c": 18.471}, "sites": [["La", "1a", 0, 0, 0], ["Sc", "1d", 0.5, 0.5, 0.5], ["Sc", "2h", 0.5, 0.5, 0.154], ["Sc", "2h", 0.5, 0.5, 0.3262], ["Rh", "2g", 0, 0, 0.2369], ["Rh", "2g", 0, 0, 0.4129]], "relaxed_in": "r²SCAN", "before_relaxation": {"source": "a calculated one from the Alexandria database", "space_group": "P4/mmm", "cell": {"a": 3.246, "c": 18.358}, "sites": [["La", "1a", 0, 0, 0], ["Sc", "1d", 0.5, 0.5, 0.5], ["Sc", "2h", 0.5, 0.5, 0.1506], ["Sc", "2h", 0.5, 0.5, 0.324], ["Rh", "2g", 0, 0, 0.234], ["Rh", "2g", 0, 0, 0.4119]]}}, "notes_on_the_results": {"notes": ["The relaxed crystal is itself among the listed phases, one from Alexandria.", "No lower state came from starting with parallel or opposed spins."]}, "run_times": {"relaxation_and_ground_state": ["The learned potential PET-MAD, first guess at the structure, which DFT may not use (10 atoms): 17 s on 4 vCPUs (AMD EPYC).", "r²SCAN single point, 9 runs: from 8 s (10 atoms, 256 k-points, light settings) to 24 s (20 atoms, 81 k-points, spin-polarised, light settings) on 4 vCPUs (AMD EPYC), summing to 2.5 min.", "r²SCAN single point, 3 runs (20 atoms, spin-polarised, light settings): from 15 s (98 k-points) to 21 s (128 k-points) on 16 vCPUs (AMD EPYC), summing to 53 s.", "r²SCAN relaxation (10 atoms, 196 k-points, 4 steps): 32 s on 4 vCPUs (AMD EPYC).", "r²SCAN single point with band energies (10 atoms, 288 k-points, bands at 145 k-points): 12 s on 16 vCPUs (AMD EPYC).", "Together these used 31 vCPU-minutes."]}}